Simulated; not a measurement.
{"formula": "AgCrSe2", "space_group": "R-3m", "property": "magnetic ordering temperature, exchange couplings and magnons", "method": {"name": "r²SCAN fit to collinear orders' energies, with a classical Monte Carlo", "program": "The DFT code and UppASD 6.0.2", "known_error": "On insulators in our tests, it came within a quarter of the measured ordering temperature for 8 of 17, and was mostly too high."}, "notes": ["The couplings are from the energies of collinear orders, with the relaxed crystal held. 14 runs were made, in cells of up to 16 atoms. The k-meshes have 48 to 135 points.", "The magnons are from linear spin-wave theory without anisotropy.", "The Curie–Weiss temperature is much rougher than an ordering temperature, and can have the wrong sign where couplings compete.", "A coupling's neighbours are the number of such pairs that an atom of its first site has, on average.", "With the same couplings, quantum spins S would have mean-field and Curie–Weiss temperatures (S + 1)/S times as large as these classical ones.", "For Cr, Mn, Fe and Ni, r²SCAN's couplings are about 1.2 to 2.2 times too strong (judging by Alaei et al., arXiv:2504.15764). Classical spins order too low, which partly hides that in the temperature.", "The remaining notes are on the crystal's structure and ground state.", "The crystal lies 11 meV per atom above another structure of this formula, a measured one (COD 9012117) in space group R3m.", "r²SCAN can choose the wrong magnetic order, or give one to a crystal that really has none."], "caution": "The crystal's structure or ground state is in some doubt; see the notes after the results.", "structure": {"cell": {"a": 3.714, "c": 22.907}, "sites": [["Ag", "3a", 0, 0, 0], ["Cr", "3b", 0, 0, 0.5], ["Se", "6c", 0, 0, 0.1081]], "relaxed_in": "r²SCAN", "starting_structure": "a calculated one from the Alexandria database"}, "values": {"neel_temperature_K": 109, "mean_field_temperature_K": 201, "curie_weiss_temperature_K": 182, "model_keeps_the_order": true, "magnon_bandwidth_meV": 55, "fastest_magnon_speed_km_per_s": 2.0, "mean_spins_with_what_they_induce_μB": {"Cr": 3.0}, "chief_couplings": [{"pair": "Cr–Cr", "distance_Å": 3.71, "neighbours": 6, "spins": "parallel", "J_meV": 9.5}, {"pair": "Cr–Cr", "distance_Å": 6.43, "neighbours": 6, "spins": "parallel", "J_meV": 0.6}, {"pair": "Cr–Cr", "distance_Å": 7.43, "neighbours": 6, "spins": "parallel", "J_meV": -1.8}, {"pair": "Cr–Cr", "distance_Å": 7.93, "neighbours": 6, "spins": "opposed", "J_meV": -0.4}]}, "measured": ["Measured on CrAgSe2 (R3m): Curie-Weiss temperature 75 K (from the magnetic susceptibility, on a single crystal)."], "ground_state": {"method": "r²SCAN", "program": "dft", "energy_above_hull_meV_per_atom": 11, "magnetic_order": "antiferromagnetic"}, "notes_on_the_results": {"notes": ["They are fitted to E = −Σ J e·e over pairs of unit vectors, so a positive J favours parallel spins. There are 4 couplings, out to 7.9 Å, which take in those of longer bonds. The fit misses the energies by 0.08 meV per spin, where those energies span 42 meV per spin.", "All of one atom's couplings add up to: Cr +51.9 meV. In such a sum each counts as positive where it favours this order. In the model, parallel spins lie 2.4 meV per spin above this order, with the structure held.", "In the model this order is stable against every small turn, so no spiral, canting or other order lies lower.", "The remaining notes are on the crystal's structure and ground state.", "Without a U, the gap in r²SCAN of a compound with moments on an open d shell can be several times too narrow."]}, "run_times": {"this_property": ["r²SCAN single point, 6 runs (8 atoms, spin-polarised): from 17 s to 30 s (both of those: 135 k-points) on 4 vCPUs, summing to 2.2 min.", "r²SCAN single point, 8 runs (16 atoms, spin-polarised): from 8 s (48 k-points) to 19 s (60 k-points) on 16 vCPUs, summing to 96 s.", "UppASD, classical Heisenberg Monte Carlo temperature scan with the model's ground state and spin waves (2 spins and 24 couplings per cell, supercells of some thousands of spins): 20 s on 16 vCPUs (Intel Xeon).", "Together these used 40 vCPU-minutes."]}}